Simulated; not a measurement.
{"formula": "Y4Ir3", "space_group": "R-3m", "property": "relaxed structure and formation energy", "method": {"name": "r²SCAN", "program": "our DFT code", "known_error": "On alloys and other crystals with few anions or none in our tests, it missed measured formation enthalpies by 0.05 eV per atom and volumes by 1.5% on average. Its competing phases and elements may have used any of our builds. Put on one zero, their energies agreed within 0.13 meV per atom in nine of ten, but about one magnetic run in fifty ended in another state."}, "notes": ["A learned potential took the relaxation's first steps, and DFT finished it. No distortion of lower symmetry was looked for, except any that an order of spins or orbitals brings, so the crystal may be unstable against one.", "The values with spin–orbit coupling rest on a further run, with no atom moved. All the others leave it out. In our tests on six compounds, our DFT code and VASP differed by 0.01 eV per atom on average in the coupling's effect on the formation energy.", "The hull is built from a list of measured and predicted phases of these elements, in the same method. Most of those were relaxed by a learned potential and then loosely by DFT, which in a few left the potential's cell as it was.", "In our tests the cohesive energies of 22 transition metals missed by 0.4 eV per atom on average, and a compound carries its elements' errors in proportion.", "The states at the Fermi level are averaged over about 0.1 eV.", "A label such as Y1 counts that element's sites, in the structure's order.", "The formation energy is relative to hcp Y (ferromagnetic in r²SCAN, unlike the real metal; the moments lower that metal by about 40 meV per Y atom) and fcc Ir.", "Our list of phases has no other structure of this formula, so none was compared."], "structure": {"cell": {"a": 4.8, "c": 23.613}, "sites": [["Y", "6c", 0, 0, 0.1255], ["Y", "6c", 0, 0, 0.376], ["Ir", "3a", 0, 0, 0], ["Ir", "6c", 0, 0, 0.25]], "relaxed_in": "r²SCAN", "before_relaxation": {"source": "a calculated one from the Alexandria database", "space_group": "R-3m", "cell": {"a": 4.822, "c": 23.764}, "sites": [["Y", "6c", 0, 0, 0.1256], ["Y", "6c", 0, 0, 0.3763], ["Ir", "3a", 0, 0, 0], ["Ir", "6c", 0, 0, 0.25]]}}, "values": {"formation_energy_eV_per_atom": -0.859, "energy_above_hull_meV_per_atom": 0, "cohesive_energy_eV_per_atom": 6.27, "band_gap_eV": 0.0, "states_at_fermi_level_per_eV_per_atom": 0.45, "unenhanced_sommerfeld_coefficient_mJ_per_K2_per_mol_of_atoms": 1.06, "density_g_per_cm3": 9.86, "volume_Å3_per_atom": 22.44, "magnetic_order": "none", "formation_energy_with_spin_orbit_eV_per_atom": -0.834, "band_gap_with_spin_orbit_eV": 0.0, "states_at_fermi_level_with_spin_orbit_per_eV_per_atom": 0.45, "dimensions_of_bonding": 3, "is_polar": false, "nearest_neighbours_Å": {"Y–Ir": 2.93}, "neighbours": {"Y1": "5 Ir (4 at 2.94 and 1 at 2.96 Å) and 6 Y (3 at 3.38 and 3 at 3.39 Å)", "Y2": "7 Ir (3 at 2.93, 3 at 2.95 and 1 at 2.98 Å) and 6 Y (3 at 3.39 and 3 at 3.43 Å)", "Ir1": "8 Y (6 at 2.95 and 2 at 2.96 Å) and 6 Ir at 3.40 Å", "Ir2": "8 Y (3 at 2.93, 4 at 2.94 and 1 at 2.98 Å) and 3 Ir at 3.40 Å"}, "lowest_mixture_of_other_formulas": [{"formula": "Y5Ir3", "space_group": "P4/ncc", "share_of_atoms": 0.571, "formation_energy_eV_per_atom": -0.832, "structure_is_from": "the Materials Project"}, {"formula": "YIr", "space_group": "Pm-3m", "share_of_atoms": 0.429, "formation_energy_eV_per_atom": -0.863, "structure_is_from": "the Materials Project"}], "energy_above_that_mixture_meV_per_atom": -14}, "notes_on_the_results": {"notes": ["The relaxed crystal is itself among the listed phases, one from Alexandria.", "No lower state came from starting with parallel spins."]}, "run_times": {"relaxation_and_ground_state": ["The learned potential PET-MAD, first guess at the structure, which DFT may not use (7 atoms): 10 s on 4 vCPUs (AMD EPYC).", "Our DFT code, r²SCAN single point, 5 runs (7 atoms): from 6 s (64 k-points, spin-polarised) to 12 s (242 k-points, spin-polarised, light settings) on 4 vCPUs (AMD EPYC), summing to 42 s.", "Our DFT code, r²SCAN relaxation (7 atoms, 256 k-points, 6 steps): 14 s on 4 vCPUs (AMD EPYC).", "Our DFT code, r²SCAN single point with band energies (7 atoms, 256 k-points, bands at 154 k-points): 12 s on 4 vCPUs (AMD EPYC).", "Our DFT code, r²SCAN single point with density of states (7 atoms, 108 k-points, 864-point k-mesh for the density of states): 16 s on 4 vCPUs (AMD EPYC).", "Our DFT code, r²SCAN+SOC single point with density of states (7 atoms, 108 k-points, 864-point k-mesh for the density of states): 15 s on 16 vCPUs (AMD EPYC).", "Together these used 10 vCPU-minutes."]}}